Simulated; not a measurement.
{"material": "amorphous Co₇₇B₁₃Ti₁₀", "nominal_atomic_percent": {"B": 13.0, "Co": 77.0, "Ti": 10.0}, "how_its_cells_were_made": "The learned potential PET-OMat-S 1.0 cooled 4 melts of about 100 atoms (starting temperature 2600 to 3100 K) at 72 to 86 K/ps, with its pressure corrected to DFT's, to 45% of their starting temperature, and then to 300 K in a few ps. VASP, in r²SCAN at one k-point, with collinear spin from a ferromagnetic start, then relaxed each glass's atoms and volume at 0 K. So fast a quench leaves more disorder than a real glass has, and the composition may really crystallise or unmix.", "cell": "Number 2 of 4. One cell's values scatter about the glass's.", "atoms_in_the_cell": {"B": 13, "Co": 77, "Ti": 10}, "structure": {"method": "A learned potential's quench, relaxed in r²SCAN by VASP.", "cubic_cell_side_angstrom": 10.224, "positions_angstrom": {"B": [[5.0, 1.83, 6.68], [5.0, 2.86, 2.98], [9.73, 4.94, 4.4], [8.33, 7.92, 10.05], [6.57, 7.18, 3.49], [1.79, 8.15, 0.59], [3.16, 10.14, 2.4], [4.53, 6.97, 7.97], [1.83, 6.25, 3.02], [9.94, 0.3, 0.95], [8.6, 9.36, 4.36], [0.48, 3.35, 3.91], [5.25, 7.74, 4.56]], "Co": [[5.89, 5.91, 5.03], [6.25, 8.92, 0.47], [0.51, 1.39, 9.7], [3.85, 5.08, 8.37], [5.53, 0.75, 9.89], [9.71, 5.43, 7.8], [0.1, 3.26, 8.48], [3.55, 4.53, 0.33], [2.11, 8.27, 2.59], [6.42, 9.33, 4.38], [5.06, 2.98, 8.75], [9.97, 9.96, 2.95], [5.28, 10.01, 6.45], [8.68, 3.35, 3.85], [2.76, 7.21, 9.37], [1.34, 3.4, 0.63], [3.4, 6.58, 1.58], [6.59, 7.46, 8.87], [10.07, 6.4, 5.72], [0.11, 4.76, 2.5], [1.48, 5.2, 9.17], [6.51, 3.8, 4.17], [7.95, 0.3, 1.2], [1.68, 4.44, 6.98], [4.16, 3.91, 4.59], [1.39, 1.81, 2.57], [8.11, 5.86, 9.38], [6.9, 2.43, 2.31], [3.45, 1.07, 5.63], [3.59, 1.58, 3.41], [5.73, 1.53, 4.71], [7.91, 0.88, 3.68], [8.02, 5.06, 5.8], [0.02, 8.8, 5.37], [2.52, 2.97, 8.89], [9.99, 3.61, 6.01], [1.96, 2.65, 4.99], [3.52, 3.14, 6.79], [6.65, 1.53, 7.63], [7.8, 2.4, 5.8], [8.06, 7.53, 4.99], [8.03, 5.74, 3.38], [1.47, 1.66, 7.19], [2.32, 9.52, 6.4], [3.98, 7.86, 6.18], [9.09, 6.41, 1.26], [0.12, 9.78, 7.42], [9.23, 9.68, 9.46], [4.6, 8.94, 8.52], [1.59, 10.09, 1.17], [7.75, 4.38, 1.43], [7.93, 10.02, 6.21], [5.84, 3.67, 6.41], [6.23, 5.63, 7.52], [10.15, 7.14, 3.39], [3.78, 9.05, 0.69], [4.86, 6.77, 10.14], [7.15, 9.7, 8.55], [0.19, 7.39, 9.32], [7.91, 8.46, 2.59], [1.78, 10.22, 4.16], [1.6, 5.12, 4.65], [9.61, 4.4, 0.07], [5.21, 3.01, 0.94], [5.1, 8.05, 2.42], [6.08, 4.81, 9.84], [6.86, 6.75, 1.2], [3.73, 5.57, 6.18], [1.93, 7.67, 4.82], [9.09, 1.49, 7.62], [3.78, 0.97, 8.14], [3.73, 6.43, 3.92], [1.22, 6.22, 1.03], [10.02, 8.46, 1.19], [3.95, 9.31, 4.22], [7.9, 3.82, 7.88], [6.3, 7.9, 6.61]], "Ti": [[5.54, 0.4, 2.32], [1.98, 9.64, 9.02], [7.6, 2.27, 9.86], [3.27, 1.58, 0.59], [1.66, 7.07, 7.27], [2.72, 3.98, 2.66], [5.41, 5.2, 2.4], [8.73, 7.76, 7.47], [9.45, 2.35, 1.9], [9.97, 1.23, 5.06]]}}, "density": {"method": "The volume that VASP's r²SCAN gave after the learned potential's quench.", "known_error": "Against 31 measured amorphous metals it was 3% high on average, and its root-mean-square error in a change was 9%.", "g_per_cm3": 8.01}}